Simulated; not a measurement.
{"formula": "BaCuPS4", "space_group": "I-4", "property": "dielectric response", "method": {"name": "r²SCAN perturbation theory for the field, and r²SCAN+rVV10 finite displacements for the vibrations, at 0 K", "program": "dft", "known_error": "In our tests against measurements, in r²SCAN, electronic permittivities over 5, in transition metals' compounds, were typically 16% too high (12 crystals), and static ones under 20 in those compounds were 13% off (10, mostly measured at room temperature)."}, "notes": ["Our six compounds of Cu had electronic permittivities 15 to 38% too high.", "The indices and the reflectance, at normal incidence, hold well below the gap and above the vibrations, and the polarisability is by Clausius and Mossotti's relation. A single permittivity is a mean over directions, and the single index and the reflectance follow from the mean electronic permittivity. The principal indices are listed lowest first, and the birefringence is their spread.", "Tensors have x along a and y in the plane of a and b, and a Born tensor is that of the atom at its site's listed position, with a row for each direction of the field.", "The listed frequencies are harmonic, at Γ and transverse, with each degenerate set given once. Stability away from Γ wasn't calculated.", "The static permittivity is for a cell that keeps its shape, so it leaves out any part from a piezoelectric strain.", "The remaining notes are on the crystal's structure and ground state.", "r²SCAN+rVV10 puts Cu's and Ag's filled d levels too high, so such a compound's gap is typically 0.6 to 1.1 eV too narrow, and can close."], "structure": {"cell": {"a": 6.807, "c": 7.751}, "sites": [["Ba", "2a", 0, 0, 0], ["Cu", "2b", 0, 0, 0.5], ["P", "2c", 0, 0.5, 0.25], ["S", "8g", 0.1367, 0.2659, 0.3714]], "relaxed_in": "r²SCAN+rVV10", "starting_structure": "a calculated one from the Alexandria database"}, "values": {"static_permittivity": 11.6, "electronic_permittivity": 5.27, "ionic_permittivity": 6.33, "refractive_index": 2.3, "principal_refractive_indices": [2.165, 2.358, 2.358], "birefringence": 0.192, "reflectance_below_the_gap": 0.155, "electronic_polarisability_Å3_per_formula_unit": 25.2, "static_permittivity_tensor": [[13.2, 0, 0], [0, 13.2, 0], [0, 0, 8.34]], "electronic_permittivity_tensor": [[5.56, 0, 0], [0, 5.56, 0], [0, 0, 4.69]], "born_charges_e": [{"site": "Ba", "mean": 2.62, "tensor": [[2.68, 0.19, 0], [-0.19, 2.68, 0], [0, 0, 2.49]]}, {"site": "Cu", "mean": 0.65, "tensor": [[0.75, 0.44, 0], [-0.44, 0.75, 0], [0, 0, 0.45]]}, {"site": "P", "mean": 2.73, "tensor": [[3.2, 1.09, 0], [-1.09, 3.2, 0], [0, 0, 1.81]]}, {"site": "S", "mean": -1.5, "tensor": [[-1.8, -0.2, -0.37], [0.66, -1.51, -0.01], [-0.69, 0.18, -1.19]]}], "infrared_active_frequencies_cm-1": [41, 69, 106, 122, 186, 225, 324, 332, 475, 515], "permittivity_that_each_adds": [3.79, 0.6, 0.3, 0.48, 0.36, 0.0, 0.04, 0.29, 0.09, 0.36], "other_optical_frequencies_cm-1": [130, 245, 407], "highest_polar_longitudinal_frequency_cm-1": 541}, "ground_state": {"method": "r²SCAN+rVV10", "program": "dft", "energy_above_hull_meV_per_atom": 128, "magnetic_order": "none"}, "notes_on_the_results": {"notes": ["Of the 6.33 that the ions add to the mean permittivity, 3.79 comes from the vibration at 41 cm⁻¹ (kinetic energy 83% S) and 0.60 from that at 69 cm⁻¹ (56% Ba, 29% Cu and 11% S). The polar vibrations' mean frequency, weighted by what each adds and taken over inverse squares, is 51 cm⁻¹.", "The lowest optical vibration's kinetic energy is 83% S, and the highest one's 62% P and 38% S."]}, "run_times": {"this_property": ["r²SCAN+rVV10 finite-difference Γ-point phonons with their ground state (7 atoms, 96 k-points): 21 s on 16 vCPUs (AMD EPYC).", "r²SCAN DFPT permittivity and Born charges with their ground state (7 atoms, 96 k-points, further k-points of its own for the field's response): 9 s on 16 vCPUs (Intel Xeon).", "Together these used 8.0 vCPU-minutes."]}}